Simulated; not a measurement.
{"formula": "Pd8Al2Ge", "space_group": "Immm", "property": "Bader charges", "method": {"name": "r²SCAN, with Bader's analysis of the density", "program": "our DFT code", "known_error": "In our tests on over 100 crystals, our DFT code's and VASP's mean charges of an element differed by 0.01 e in the median, and by about 0.3 e at most, in perchlorates, where our DFT code's match a calculation with all the electrons."}, "notes": ["Sites are numbered by element in the order of the structure's list, and are given only where an element's atoms differ by 0.05 e or more.", "A Bader charge is not an oxidation state: in a salt it's usually smaller, and in an alloy it also counts how the atoms share the space.", "Our own script averages the atoms' charges, and gives any maximum of the density on a bond between two like atoms of a non-metal or metalloid to those atoms.", "Electrons between the atoms, as in an electride, count as an atom's unless the density has a maximum there."], "structure": {"cell": {"a": 4.121, "b": 7.055, "c": 11.267}, "sites": [["Pd", "4g", 0, 0.3152, 0], ["Pd", "4i", 0, 0, 0.1381], ["Pd", "8l", 0, 0.222, 0.3411], ["Al", "4j", 0.5, 0, 0.3055], ["Ge", "2b", 0, 0.5, 0.5]], "relaxed_in": "r²SCAN", "starting_structure": "a calculated one from the Alexandria database"}, "values": {"mean_charges_e": {"Pd": -0.54, "Al": 1.9, "Ge": 0.49}, "charges_of_unlike_sites_e": {"Pd1": -0.51, "Pd2": -0.32, "Pd3": -0.66}, "mean_basin_volumes_Å3": {"Pd": 17.3, "Al": 6.1, "Ge": 13.1}}, "ground_state": {"method": "r²SCAN", "program": "our DFT code", "energy_above_hull_meV_per_atom": 62, "magnetic_order": "none"}, "notes_on_the_results": {"notes": ["The remaining notes are on the crystal's structure and ground state.", "Another structure of this formula, one from Alexandria in space group C2/m, lies 28 meV per atom below the crystal."]}, "run_times": {"this_property": ["Our DFT code, r²SCAN single point with Bader charges (11 atoms, 540 k-points): 31 s on 4 vCPUs (Intel Xeon)."]}}